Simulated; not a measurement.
{"formula": "ScZr3Sn2C2", "space_group": "P3m1", "property": "phonon-limited electrical resistivity", "method": {"name": "Harmonic phonons and their coupling to the electrons by linear response in r²SCAN, without spin–orbit coupling, and then the Boltzmann equation, whose result our own script scales to the converged plasma energy", "program": "dft", "known_error": "In our tests it gave 0.35 to 1.6 times the measured resistivities of 37 compounds, and typically 0.85 times."}, "notes": ["The mesh of phonons stands for a supercell 14 Å wide. The electrons' smearing of 0.4 eV, with which the phonons were calculated, can hide a weak charge-density wave. For the sums over the Fermi surface, the phonons and their coupling were interpolated onto a much denser mesh.", "The resistivity that is given without an axis is the inverse of the conductivity's mean over directions, the mean free path is a mean too, and the plasma energy a root mean square.", "The wire is a square one along the best of three directions at right angles, whose walls scatter every electron diffusely. Wires in other directions may differ: in our two tests on cubic metals, they gave up to 7% more in NiAl, and about twice as much in ReO₃.", "In our tests on 20 superconductors, λ in r²SCAN was typically 1.5 times the value inferred from experiment."], "caution": "Some of these results are doubtful; see the notes after them.", "values": {"resistivity_300K_microohm_cm": 23, "resistivity_by_axis_300K_microohm_cm": {"a": 18, "c": 59}, "resistivity_rise_300K_percent_per_K": 0.39, "resistivity_77K_microohm_cm": 3.3, "resistivity_of_8nm_wire_along_best_of_three_axes_300K_microohm_cm": 27, "current_weighted_mean_free_path_300K_nm": 7.8, "drude_lifetime_300K_fs": 12, "electronic_thermal_conductivity_by_wiedemann_franz_300K_W_per_m_K": 32, "plasma_energy_eV": 4.2, "plasma_energy_by_axis_eV": {"a": 4.7, "c": 2.7}, "root_mean_square_fermi_speed_1e6_m_per_s": 0.58, "states_of_both_spins_at_fermi_level_per_eV_per_atom": 0.36, "electron_phonon_coupling_lambda": 0.35, "transport_electron_phonon_coupling": 0.38, "phonon_energy_below_which_half_of_the_transport_coupling_lies_meV": 19, "phonon_energy_below_which_half_of_the_resistivity_at_77K_lies_meV": 12}, "structure": {"cell": {"a": 3.377, "c": 14.667}, "sites": [["Sc", "1a", 0, 0, 0], ["Zr", "1a", 0, 0, 0.3337], ["Zr", "1b", "1/3", "2/3", 0.5029], ["Zr", "1b", "1/3", "2/3", 0.833], ["Sn", "1a", 0, 0, 0.6684], ["Sn", "1b", "1/3", "2/3", 0.1674], ["C", "1c", "2/3", "1/3", 0.418], ["C", "1c", "2/3", "1/3", 0.9161]], "relaxed_in": "r²SCAN", "starting_structure": "a calculated one from the Open Quantum Materials Database"}, "ground_state": {"method": "r²SCAN", "program": "dft", "energy_above_hull_meV_per_atom": 24, "magnetic_order": "none"}, "notes_on_the_results": {"notes": ["In μΩ cm, the resistivity is 1207 times the transport coupling, λ_tr, over the square of the plasma energy in eV, times 0.91 for how fully 300 K excites the phonons, and times 0.95 for the rest: the current favours the states that scatter least, and the bands change within kT of the Fermi level. The rise with temperature and the value at 77 K are by Ziman's formula, which at 77 K lay 10 to 80% above the full Boltzmann equation in our tests.", "The mean free path isn't scaled to the converged plasma energy, and its convergence with the mesh for the Fermi surface wasn't checked. With an eighth of the points on the mesh for the Fermi surface, the resistivity comes out 2% lower, and the wire's differs by 1%. The full mesh's density of states is within 3% of the converged one. The phonons' own mesh wasn't refined. At q = (0, 0, 0.5) and q = (0.5, 0, 0.5) in the reciprocal axes of the cell that is given, where a distortion would double the primitive cell, the phonons are merely interpolated, so an instability there could be missed."]}, "run_times": {"this_property": ["r²SCAN single point, 2 runs (8 atoms): 8 s (98 k-points) and 29 s (900 k-points) on 4 vCPUs (Intel Xeon).", "r²SCAN relaxation (8 atoms, 288 k-points, 3 steps): 19 s on 4 vCPUs (Intel Xeon).", "r²SCAN DFPT electron–phonon coupling with its ground state, Boltzmann resistivity and Eliashberg equations (8 atoms, 128 k-points, 16-point q-mesh, 3,456-point fine k- and q-mesh): 8.4 min on 60 vCPUs (Intel Xeon).", "Together these used 8.4 vCPU-hours."]}}